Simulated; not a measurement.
{"formula": "Nb3P", "space_group": "I-4", "property": "surface energy and work function", "of": {"face": "(1 0 1)", "terminations": ["half a plane of Nb, with NbP at 0.62 Å beneath it as cut", "half a plane of Nb, with P at 0.62 Å beneath it as cut"]}, "method": {"name": "r²SCAN on a slab", "program": "dft", "known_error": "In our r²SCAN tests, work functions were 0.2 eV too low on average and up to 0.7 (37 faces of 16 crystals), and five elements' mean surface energies within 21% of measurement; compounds' are untested."}, "notes": ["The surface stress is rough: in our test on one face of a metal, it went from 0.8 to 1.9 N/m with the mesh and the thickness.", "The cut leaves half of one plane on each side, and a face that ends in a whole plane can have very different values.", "The cut breaks 36.2 Nb–Nb (2.91 to 3.23 Å) and 17.2 Nb–P (2.55 to 2.68 Å) bonds per nm², for the two new faces together.", "The slab's two sides differ, so its energy and stress are their means, and any pair of numbers is in the order of the terminations.", "The slab is bare and stoichiometric. A learned potential (PET-OMat) chose its cut and starting positions, from which r²SCAN relaxed it, with its middle held. A reconstruction may have been missed, and no other thickness was tried.", "The remaining notes are on the crystal's structure and ground state.", "A real form can lie above another if it is made at high pressure or temperature. DFT can also misrank two forms, as r²SCAN puts rutile above anatase, and hcp Co above bcc."], "structure": {"cell": {"a": 10.195, "c": 5.073}, "sites": [["Nb", "8g", 0.0166, 0.1418, 0.2356], ["Nb", "8g", 0.0841, 0.5984, 0.0068], ["Nb", "8g", 0.1885, 0.7171, 0.5073], ["P", "8g", 0.0299, 0.2075, 0.7345]], "relaxed_in": "r²SCAN", "starting_structure": "a calculated one from the Materials Project", "slab": {"atoms": 48, "thickness_A": 13.6, "surface_cell": {"a": 7.64, "b": 7.64, "gamma": 83.7}}}, "values": {"mean_surface_energy_J_per_m2": 2.35, "work_function_eV": [3.54, 3.78], "mean_tensile_surface_stress_averaged_over_directions_N_per_m": 1.8, "outer_atoms_move_out_from_slab_middle_A": [{"Nb": -0.28}, {"Nb": -0.34}]}, "ground_state": {"method": "r²SCAN", "program": "dft", "energy_above_hull_meV_per_atom": 28, "magnetic_order": "none"}, "notes_on_the_results": {"notes": ["Another cut of this face gives 2.38 J/m², as the mean of its two sides.", "The remaining notes are on the crystal's structure and ground state.", "The crystal lies 28 meV per atom above another structure of this formula, one from the Materials Project in space group P4_2/n."]}, "run_times": {"this_property": ["The learned potential PET-OMat, first guess at the structure, which DFT may not use (16 atoms): 10 s on 4 vCPUs (AMD EPYC).", "The learned potential PET-OMat, screening and relaxations of candidate slabs, 3 runs (at most 112 atoms): from 67 s (1 face) to 3.6 min (14 faces) on 16 vCPUs, summing to 6.5 min.", "r²SCAN relaxation in a fixed cell, 2 runs (cell with vacuum, 7 steps): 6 s (32 atoms, 64 k-points) and 7 s (48 atoms, 25 k-points) on one H100 GPU.", "r²SCAN single point, 2 runs (cell with vacuum): 5 s (32 atoms, 121 k-points) and 7 s (48 atoms, 64 k-points) on one H100 GPU.", "r²SCAN single point (16 atoms, 1,089 k-points): 2.5 min on 16 vCPUs (Intel Xeon).", "r²SCAN single point, 2 runs (16 atoms): 3.0 min (858 k-points) and 3.5 min (960 k-points) on 4 vCPUs (Intel Xeon 6975P-C).", "r²SCAN relaxation in a fixed cell, 2 runs (48 atoms, cell with vacuum): 2.1 min (32 k-points, 8 steps) and 2.1 min (25 k-points, 7 steps) on 16 vCPUs (AMD EPYC).", "r²SCAN single point, 2 runs (48 atoms, cell with vacuum): 1.7 min (66 k-points) and 2.0 min (64 k-points) on 16 vCPUs (AMD EPYC).", "Together these used 5.0 vCPU-hours and 25 s of an H100.", "These runs were for 4 cuts of its faces together."]}}